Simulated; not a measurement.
{"formula": "PdSbTe4", "space_group": "P2/m", "property": "plasma frequency and Fermi velocity", "method": {"name": "r²SCAN+rVV10", "program": "The DFT code and BoltzTraP2 26.3.1", "known_error": "In our tests on 28 metals, its plasma frequencies missed the measured ones by 13% in the median and were mostly too high, most of all in the magnets Fe and FeSn, at 1.7 and 2.6 times the measured."}, "notes": ["BoltzTraP2 interpolated the bands from 2442 irreducible k-points. The sums over the Fermi surface are at 300 K, without spin–orbit coupling. The plasma frequency is Drude's, unscreened. All electrons are taken to have one mean free path λ, which isn't calculated. Correlations that make electrons heavier are left out."], "values": {"plasma_frequency_eV": 5.07, "rms_fermi_velocity_1e5_m_per_s": 7.7, "resistivity_times_mean_free_path_1e-16_ohm_m2": 15.4, "lowest_plasma_frequency_eV": 4.67, "highest_plasma_frequency_eV": 5.67, "resistivity_times_mean_free_path_along_best_axis_1e-16_ohm_m2": 12.4, "resistivity_times_mean_free_path_along_worst_axis_1e-16_ohm_m2": 17.6}, "structure": {"cell": {"a": 5.549, "b": 4.135, "c": 7.256, "beta": 91.07}, "sites": [["Pd", "1a", 0, 0, 0], ["Sb", "1f", 0, 0.5, 0.5], ["Te", "2m", 0.3017, 0, 0.3111], ["Te", "2n", 0.2655, 0.5, 0.8632]], "relaxed_in": "r²SCAN+rVV10", "starting_structure": "a calculated one from the Alexandria database"}, "ground_state": {"method": "r²SCAN+rVV10", "program": "dft", "energy_above_hull_meV_per_atom": 49, "magnetic_order": "none"}, "notes_on_the_results": {"notes": ["The plasma frequency is 5.67 eV at 13° from [101], 4.82 along b and 4.67 at 2° from [10−1], with a root mean square of 5.07. On their own k-mesh, these sums have 0.46 states per eV and atom at the Fermi level.", "The resistivity times λ is 12.4 × 10⁻¹⁶ Ω m² at 14° from [101], 17.5 along b and 17.6 along [10−1], with a harmonic mean of 15.4."]}, "run_times": {"this_property": ["r²SCAN+rVV10 single point with band energies, 8 runs (6 atoms, 280 k-points): from 9 s (bands at 126 k-points) to 20 s (bands at 1,221 k-points) on 16 vCPUs (AMD EPYC), summing to 1.9 min.", "BoltzTraP2, band interpolation and Boltzmann transport, 4 runs (6 atoms, 5 bands): from 7 s (126 irreducible k-points) to 27 s (2,442 irreducible k-points) on 4 vCPUs (AMD EPYC), summing to 51 s.", "Together these used 33 vCPU-minutes."]}}